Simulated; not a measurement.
{"subject": "A step of wet etching: the Si–O bond of Si(OSiH₃)₃–OSiH₃, attacked in water by water, helped by NH₃, with 3 further water molecules", "context": "The cluster is a free molecule that stands for one site of SiO₂, with no lattice to hold it. The etchant is met in ammonia and the SC-1 clean. Clusters and etchants are crossed systematically, so this needn't be a workable etch, and one step's rate isn't a film's etch rate.", "cluster_smiles": "[SiH3]O[Si:1](O[SiH3])(O[SiH3])[O:2][SiH3]", "etchant_smiles": "[OH2:3].N", "numbered_atoms": "1 is the centre, 2 leaves it, and 3 or an atom like it attacks. Protons on N, O, S and halogens are free to move, so the names are of the starting forms.", "total_charge": 0, "method": {"search": "A learned potential (OrbMol-v2), with a correction for the solvent that we fitted to DFT, searched at random for the complexes, intermediates and saddles, with protons passing directly or by way of the other molecules. It kept only paths on which the named etchant breaks the named bond, though a water may bind the centre too, and which leave the cluster's other bonds whole. So an attack by another of the molecules, on another bond or on a capping group may be faster. Most of that search ran on a quicker network that we taught to copy the potential, which then refined the lowest. All structures are closed shells, so no path by way of radicals, or of the solid's own electrons and holes, was searched.", "structures_and_vibrations": "B3LYP-D4 in PySCF, in a C-PCM continuum of water with SMD's radii (but at least 2 Å for metals), then converged the lowest candidates, followed each saddle downhill to both its ends by relaxations in short steps, and gave the vibrations, by differences of its forces. Its basis is def2-SVP on H to F, and def2-TZVP on heavier atoms without the main groups' f functions, with diffuse functions on N, chalcogens and halogens. Every structure, vibration and energy here is from DFT or beyond. ", "energies": "Final energies are single points by PySCF, in the def2-TZVPD basis with density fitting, in SMD's continuum of water at 25 °C, with SMD18's radii for Br and I and at least 2 Å for each metal. Elements past Kr have def2's scalar-relativistic core potentials, and there is no other relativity, no spin–orbit coupling and no counterpoise correction. The second continuum is C-PCM, with 1.2 times the van der Waals radii (1.32 Å for H, and at least 2.4 Å for metals) and no surface tensions. The values in a vacuum are on the same structures. There most ions with two or more negative charges don't bind their last electrons, which only the basis holds in. CCSD(T) is a composite estimate of its basis limit in a vacuum, with ωB97M-V's solvation energy added: Hartree–Fock in quadruple zeta, MP2's correlation extrapolated from triple and quadruple zeta (both by PySCF), and Psi4's DLPNO-CCSD(T) less its local MP2 in triple zeta, with its normal cut-offs, but for a tight one on pairs and looser ones on triples. The bases are jun-cc-pV(n+d)Z for H, B to F and Al to Cl, cc-pwCVnZ for the d block, and aug-cc-pwCVnZ less its highest diffuse shell for the heavier p block, with core potentials from Cu on. The d block's outer cores and the heavier p block's d shells are correlated, and other cores are frozen. On 14 small reactions of ours, the local approximation was 0.014 eV (0.6% of their mean size) from canonical CCSD(T) on average, and at most 0.04 eV (3%), and bound every complex a little too weakly.", "charges_and_bond_orders": "Charges, Wiberg's bond orders (both in intrinsic atomic orbitals) and frontier levels are ωB97M-V's in SMD. Atoms are numbered by their lines in that point's own structure, and angles are in degrees.", "free_energies": "A free energy adds to each method's energy the zero-point and thermal terms of a rigid rotor and harmonic oscillator, with Grimme's free-rotor entropy for soft modes, at 1 mol/L. Each state is the lowest arrangement that was found for it, with no symmetry number or entropy of conformers, so values are for one bond. Changes of conformer and of hydrogen bonds, the moves of protons away from an intermediate's centre or within the reactants' and products' complexes, and a metal's uptake of water are all taken to be fast.", "barriers_and_rates": "The barrier is the largest rise in free energy along the path, from the separate reactants, their complex, or any intermediate that is reached before that rise's top. B3LYP-D4, with estimated thermal terms, judges which minima off the path are so reached. But where such a minimum seemed deep enough to raise the barrier, and its way in lay within about 30 kJ/mol of that top, ωB97M-V at 25 °C settles it for all methods. Every method's barrier is along the path that is lowest by ωB97M-V, which needn't be its own lowest. Rates are Eyring's, with no tunnelling or recrossing. The continuum is that of pure water at 25 °C at every temperature, which is a rough stand-in for a hot or concentrated bath, and its own entropy is counted in the energy. Bringing molecules together costs a gas's entropy here, so a barrier from the separate reactants probably grows too fast with temperature, by roughly 15 kJ/mol in 100 K, and these rates give no reliable activation energy."}, "known_errors": "These calculations missed their check against measurements, in every method. On 31 measured rates of molecules in water, ωB97M-V's barriers are 13 kJ/mol (17%) off on average, which is over a hundredfold in rate. It orders 49 of 53 clearly different pairs of molecules' rates rightly, but its differences are about as far off as the measured ones are large. Against 19 etch rates of Si, Ge and their compounds, each taken as one site's barrier, it's 27 kJ/mol (30%) off, and orders only 16 of 21 clear pairs rightly, so it doesn't predict selectivities. Its 22 activation energies are 30 kJ/mol (51%) too low on average. No molecule tested an oxidation, fluoride's attack on Si, or any bond of Si or Ge but Si–O, and nothing tested HfO₂, ZrO₂, a low-k film or any III–V compound but AlN. For Si–O bonds, ωB97M-V's barriers are 13 kJ/mol (19%) too high on average for four methylsiloxanes with H₃O⁺ and OH⁻, but 30 (30%) too low against six etch rates of silica. Water's own path also runs in such a bath, so a barrier above water's doesn't mean that this etchant slows the step. In our own tests, three new searches in place of the one, with an earlier and less thorough way of following them up, moved 102 barriers by 4 kJ/mol (6%) on average, 13 of them by over 10, and by at most 26. Converging and vibrating the structures again in a triple-zeta basis on every atom moved 21 smaller cases' barriers by 1.2 kJ/mol (1.4%) on average, and by at most 4. The forces leave out the grid's response. Adding it, on a finer grid, moved 34 structures' free energies by 0.3 kJ/mol on average (0.4% of a typical barrier), and by at most 3.", "separate_reactants": {"about": "The zero of every level is the cluster alone at 1 mol/L, and the etchant together with its waters at 1 mol/L, each in the continuum.", "cluster": {"centre": "Si3", "centre's_charge": 1.95, "centre's_neighbours": [{"atoms": "Si3–O8", "group": "O(Si), which leaves", "length_ang": 1.62, "bond_order": 0.73, "charge": -1.02, "hydrogen_bonds_accepted": 0}, {"atoms": "Si3–O2", "group": "O(Si)", "length_ang": 1.618, "bond_order": 0.73, "charge": -1.01, "hydrogen_bonds_accepted": 0, "angle_from_the_leaving_atom": 110}, {"atoms": "Si3–O4", "group": "O(Si)", "length_ang": 1.62, "bond_order": 0.73, "charge": -1.02, "hydrogen_bonds_accepted": 0, "angle_from_the_leaving_atom": 110}, {"atoms": "Si3–O6", "group": "O(Si)", "length_ang": 1.615, "bond_order": 0.74, "charge": -1.01, "hydrogen_bonds_accepted": 0, "angle_from_the_leaving_atom": 110}], "highest_filled_eV": -11.039, "lowest_empty_eV": 0.713, "imaginary_modes_counted_as_real_per_cm": ["9i"]}, "etchant_with_its_waters": {"molecules": "NH₃ + 4 H₂O", "highest_filled_eV": -10.638, "imaginary_modes_counted_as_real_per_cm": ["34i"]}}, "mechanism": "associative: the centre takes a new group, and the bond breaks afterwards", "lowest_path_found": [{"point": "the reactants' complex", "molecules": "Si₅H₁₂O₄ + NH₃ + 4 H₂O", "free_energy_at_25_C_kJ_per_mol": {"ωB97M-V": 37.3, "PBE0-D3(BJ)": 35.7, "r²SCAN-D4": 35.4, "LC-ωPBE-D3(BJ)": 37.3, "ωB97M-V in C-PCM": 39.4}, "energy_without_thermal_terms_by_ωB97M-V_kJ_per_mol": -31.6, "centre": "Si3", "centre's_charge": 1.94, "centre's_neighbours": [{"atoms": "Si3–O8", "group": "O(Si), which leaves", "length_ang": 1.616, "bond_order": 0.74, "charge": -1.0, "hydrogen_bonds_accepted": 0}, {"atoms": "Si3–O2", "group": "O(Si)", "length_ang": 1.632, "bond_order": 0.71, "charge": -1.0, "hydrogen_bonds_accepted": 1, "angle_from_the_leaving_atom": 110}, {"atoms": "Si3–O4", "group": "O(Si)", "length_ang": 1.609, "bond_order": 0.75, "charge": -1.0, "hydrogen_bonds_accepted": 0, "angle_from_the_leaving_atom": 108}, {"atoms": "Si3–O6", "group": "O(Si)", "length_ang": 1.618, "bond_order": 0.73, "charge": -1.01, "hydrogen_bonds_accepted": 0, "angle_from_the_leaving_atom": 111}]}, {"point": "saddle 1", "what": "Between the two ends of its descents, Si3–O14 forms and H36 moves from O14 to N11.", "unstable_mode_per_cm": "111i", "that_mode_mostly_changes": ["Si3–O14"], "free_energy_at_25_C_kJ_per_mol": {"ωB97M-V": 67.1, "PBE0-D3(BJ)": 71.7, "r²SCAN-D4": 67.5, "LC-ωPBE-D3(BJ)": 67.8, "ωB97M-V in C-PCM": 74.1}, "energy_without_thermal_terms_by_ωB97M-V_kJ_per_mol": -10.5, "centre": "Si3", "centre's_charge": 1.88, "centre's_neighbours": [{"atoms": "Si3–O8", "group": "O(Si), which leaves", "length_ang": 1.629, "bond_order": 0.72, "charge": -1.0, "hydrogen_bonds_accepted": 0}, {"atoms": "Si3–O2", "group": "O(Si)", "length_ang": 1.633, "bond_order": 0.72, "charge": -1.0, "hydrogen_bonds_accepted": 0, "angle_from_the_leaving_atom": 119}, {"atoms": "Si3–O4", "group": "O(Si)", "length_ang": 1.703, "bond_order": 0.6, "charge": -1.0, "hydrogen_bonds_accepted": 1, "angle_from_the_leaving_atom": 99}, {"atoms": "Si3–O6", "group": "O(Si)", "length_ang": 1.644, "bond_order": 0.7, "charge": -1.0, "hydrogen_bonds_accepted": 1, "angle_from_the_leaving_atom": 117}, {"atoms": "Si3–O14", "group": "OH₂", "length_ang": 2.223, "bond_order": 0.24, "charge": -0.73, "hydrogen_bonds_accepted": 0, "angle_from_the_leaving_atom": 81}], "other_changing_bonds": [{"atoms": "O14–H36", "length_ang": 1.028, "bond_order": 0.66}]}, {"point": "intermediate 1", "what": "an adduct", "molecules": "Si₅H₁₃O₅⁻ + NH₄⁺ + 3 H₂O", "free_energy_at_25_C_kJ_per_mol": {"ωB97M-V": 31.7, "PBE0-D3(BJ)": 34.0, "r²SCAN-D4": 28.7, "LC-ωPBE-D3(BJ)": 29.4, "ωB97M-V in C-PCM": 38.7}, "energy_without_thermal_terms_by_ωB97M-V_kJ_per_mol": -59.8, "centre": "Si3", "centre's_charge": 1.84, "centre's_neighbours": [{"atoms": "Si3–O8", "group": "O(Si), which leaves", "length_ang": 1.776, "bond_order": 0.53, "charge": -1.01, "hydrogen_bonds_accepted": 1}, {"atoms": "Si3–O2", "group": "O(Si)", "length_ang": 1.691, "bond_order": 0.63, "charge": -1.0, "hydrogen_bonds_accepted": 1, "angle_from_the_leaving_atom": 89}, {"atoms": "Si3–O4", "group": "O(Si)", "length_ang": 1.675, "bond_order": 0.66, "charge": -1.0, "hydrogen_bonds_accepted": 0, "angle_from_the_leaving_atom": 90}, {"atoms": "Si3–O6", "group": "O(Si)", "length_ang": 1.762, "bond_order": 0.53, "charge": -1.02, "hydrogen_bonds_accepted": 0, "angle_from_the_leaving_atom": 178}, {"atoms": "Si3–O14", "group": "OH", "length_ang": 1.697, "bond_order": 0.67, "charge": -0.87, "hydrogen_bonds_accepted": 1, "angle_from_the_leaving_atom": 90}], "imaginary_modes_counted_as_real_per_cm": ["4i"]}, {"point": "saddle 2", "what": "Between the two ends of its descents, Si3–O8 breaks.", "unstable_mode_per_cm": "150i", "that_mode_mostly_changes": ["Si3–O8"], "free_energy_at_25_C_kJ_per_mol": {"ωB97M-V": 69.4, "PBE0-D3(BJ)": 67.6, "r²SCAN-D4": 60.4, "LC-ωPBE-D3(BJ)": 66.8, "ωB97M-V in C-PCM": 76.3}, "energy_without_thermal_terms_by_ωB97M-V_kJ_per_mol": -16.7, "centre": "Si3", "centre's_charge": 1.88, "centre's_neighbours": [{"atoms": "Si3–O8", "group": "O(Si), which leaves", "length_ang": 2.382, "bond_order": 0.19, "charge": -1.02, "hydrogen_bonds_accepted": 2}, {"atoms": "Si3–O2", "group": "O(Si)", "length_ang": 1.635, "bond_order": 0.7, "charge": -1.0, "hydrogen_bonds_accepted": 0, "angle_from_the_leaving_atom": 81}, {"atoms": "Si3–O4", "group": "O(Si)", "length_ang": 1.678, "bond_order": 0.64, "charge": -1.02, "hydrogen_bonds_accepted": 0, "angle_from_the_leaving_atom": 179}, {"atoms": "Si3–O6", "group": "O(Si)", "length_ang": 1.638, "bond_order": 0.7, "charge": -1.0, "hydrogen_bonds_accepted": 0, "angle_from_the_leaving_atom": 80}, {"atoms": "Si3–O14", "group": "OH", "length_ang": 1.639, "bond_order": 0.76, "charge": -0.87, "hydrogen_bonds_accepted": 1, "angle_from_the_leaving_atom": 82}]}, {"point": "the products' complex", "molecules": "Si₄H₉O₄⁻ + SiH₄O + NH₄⁺ + 3 H₂O", "free_energy_at_25_C_kJ_per_mol": {"ωB97M-V": 20.2, "PBE0-D3(BJ)": 9.5, "r²SCAN-D4": 8.6, "LC-ωPBE-D3(BJ)": 14.6, "ωB97M-V in C-PCM": 25.1}, "energy_without_thermal_terms_by_ωB97M-V_kJ_per_mol": -51.0, "centre": "Si3", "centre's_charge": 1.89, "centre's_neighbours": [{"atoms": "Si3–O8", "group": "OH(Si), which leaves", "length_ang": 3.598, "bond_order": 0, "charge": -0.92, "hydrogen_bonds_accepted": 1}, {"atoms": "Si3–O2", "group": "O(Si)", "length_ang": 1.639, "bond_order": 0.7, "charge": -1.02, "hydrogen_bonds_accepted": 0}, {"atoms": "Si3–O4", "group": "O(Si)", "length_ang": 1.641, "bond_order": 0.7, "charge": -1.02, "hydrogen_bonds_accepted": 0}, {"atoms": "Si3–O6", "group": "O(Si)", "length_ang": 1.642, "bond_order": 0.69, "charge": -1.02, "hydrogen_bonds_accepted": 0}, {"atoms": "Si3–O10", "group": "O", "length_ang": 1.588, "bond_order": 0.91, "charge": -1.02, "hydrogen_bonds_accepted": 3}], "imaginary_modes_counted_as_real_per_cm": ["10i"]}], "barrier": {"at_25_C_kJ_per_mol": {"ωB97M-V": 69.4, "PBE0-D3(BJ)": 71.7, "r²SCAN-D4": 67.5, "LC-ωPBE-D3(BJ)": 67.8, "ωB97M-V in C-PCM": 76.3}, "range_over_the_methods_kJ_per_mol": 8.8, "that_range_as_percent_of_ωB97M-V's_barrier": 13, "by_ωB97M-V_it_runs": "from the separate reactants to saddle 2", "its_parts_by_ωB97M-V_kJ_per_mol": {"energy_in_a_vacuum": -13.5, "the_continuum": -3.3, "zero_point_energy": 15.7, "thermal_enthalpy": -6.8, "minus_T_times_entropy": 77.3}, "the_same_rise_by_the_structures'_B3LYP-D4_kJ_per_mol": 72.5}, "rates": [{"celsius": 25, "barrier_by_ωB97M-V_kJ_per_mol": 69.4, "log10_of_the_rate_per_second_with_1_mol_per_L_of_etchant": {"ωB97M-V": 0.6, "PBE0-D3(BJ)": 0.2, "r²SCAN-D4": 1.0, "LC-ωPBE-D3(BJ)": 0.9, "ωB97M-V in C-PCM": -0.6}, "log10_of_the_dilute_rate_constant_from_the_separate_reactants_by_ωB97M-V_L_per_mol_s": 0.6}, {"celsius": 80, "barrier_by_ωB97M-V_kJ_per_mol": 82.8, "log10_of_the_rate_per_second_with_1_mol_per_L_of_etchant": {"ωB97M-V": 0.6, "PBE0-D3(BJ)": 0.4, "r²SCAN-D4": 1.0, "LC-ωPBE-D3(BJ)": 1.0, "ωB97M-V in C-PCM": -0.4}}], "net_reaction": {"about": "That bond's reaction with the neutral reagent, between separate molecules in the continuum with no explicit water, each at 1 mol/L but for water, which is pure. Against eight measured equilibria, ωB97M-V's net reactions are 28 kJ/mol (109%) too favourable for the four in which HF replaces a borate's OH, and 6 (47%) off on average for the rest.", "smiles": "O + [SiH3]O[Si](O[SiH3])(O[SiH3])O[SiH3] >> O[SiH3] + O[Si](O[SiH3])(O[SiH3])O[SiH3]", "free_energy_at_25_C_kJ_per_mol": {"ωB97M-V": 7.6, "PBE0-D3(BJ)": 8.5, "r²SCAN-D4": 7.2, "LC-ωPBE-D3(BJ)": 10.4, "CCSD(T)": 9.8, "ωB97M-V in C-PCM": 8.5}, "energy_without_thermal_terms_by_ωB97M-V_kJ_per_mol": 19.2}, "other_saddles_or_held_points": {"about": "These are the structures' own B3LYP-D4 energies, with no thermal terms, above the reactants' complex. None is on the paths above.", "list": [{"between": ["intermediate 1", "an adduct"], "is_a_saddle": true, "energy_kJ_per_mol": 28.2, "changing_bonds_ang": ["N–H 1.38", "O–H 1.14"]}, {"between": ["the reactants' complex", "an adduct"], "is_a_saddle": true, "energy_kJ_per_mol": 28.5, "changing_bonds_ang": ["Si–O 2.24"]}, {"between": ["the products' complex", "an adduct"], "is_a_saddle": true, "energy_kJ_per_mol": 52.0, "changing_bonds_ang": ["Si–O 2.21"]}, {"between": ["intermediate 1", "an adduct"], "is_a_saddle": true, "energy_kJ_per_mol": 52.4, "changing_bonds_ang": ["O–H 1.15", "O–H 1.27", "O–H 1.04", "N–H 1.60"]}]}, "starts_in_the_search": 9569, "series": ["Si–OSiH₃, with OH or OSiH₃ on the centre, in which what changes is the number of OSiH₃ groups on the centre", "Si–OSiH₃, with F or OSiH₃ on the centre, in which what changes is the number of OSiH₃ groups on the centre", "Si–OSiH₃, with OSiH₃ or CH₃ on the centre, in which what changes is the number of CH₃ groups on the centre", "Si–OSiH₃, with OSiH₃ or H on the centre, in which what changes is the number of H groups on the centre", "Si(OSiH₃)₃–OSiH₃ with each etchant"], "structures_ang": {"the separate cluster": ["Si -1.192 -1.717 2.276", "O -0.596 -0.362 1.550", "Si -0.119 0.371 0.189", "O 1.457 0.733 0.298", "Si 2.892 0.341 1.013", "O -0.957 1.737 -0.004", "Si -1.911 2.668 -0.976", "O -0.377 -0.610 -1.075", "Si 0.247 -1.410 -2.373", "H -0.313 -2.060 3.416", "H -2.563 -1.438 2.763", "H -1.220 -2.835 1.303", "H 3.979 0.722 0.084", "H 2.938 -1.116 1.281", "H 3.029 1.087 2.286", "H -2.137 1.975 -2.267", "H -3.203 2.896 -0.291", "H -1.230 3.962 -1.209", "H -0.202 -0.740 -3.615", "H 1.728 -1.398 -2.302", "H -0.251 -2.804 -2.345"], "the reactants' complex": ["Si 2.291 2.650 1.446", "O 1.410 1.461 0.684", "Si 0.375 0.268 1.092", "O 0.792 -1.082 0.322", "Si 1.505 -2.568 0.373", "O 0.455 0.070 2.696", "Si -0.295 -0.305 4.117", "O -1.124 0.668 0.639", "Si -2.258 1.865 0.525", "O 1.591 1.386 -2.211", "N -2.308 -2.150 -0.516", "O -1.086 1.449 -2.821", "O 1.662 -1.304 -2.818", "O -1.049 -1.359 -2.843", "H 2.872 3.496 0.382", "H 3.361 2.029 2.259", "H 1.394 3.447 2.314", "H 1.412 -3.099 1.755", "H 2.928 -2.452 -0.016", "H 0.787 -3.465 -0.557", "H -0.067 -1.736 4.423", "H 0.291 0.540 5.181", "H -1.748 -0.041 3.996", "H -1.634 3.100 -0.002", "H -3.328 1.391 -0.377", "H -2.815 2.128 1.873", "H 1.712 0.425 -2.414", "H 1.633 1.445 -1.239", "H -3.322 -2.260 -0.588", "H -2.135 -1.401 0.157", "H -1.948 -3.013 -0.103", "H -1.183 1.845 -3.699", "H -0.120 1.517 -2.614", "H 1.947 -1.481 -3.727", "H 0.673 -1.413 -2.831", "H -1.167 -0.383 -2.856", "H -1.504 -1.668 -2.003"], "saddle 1": ["Si -2.833 -2.465 0.390", "O -1.309 -2.002 -0.035", "Si -0.298 -0.721 0.035", "O 0.894 -1.345 -1.009", "Si 0.961 -2.753 -1.869", "O 0.635 -0.537 1.376", "Si 1.959 -1.331 1.979", "O -0.685 0.635 -0.781", "Si -0.743 1.199 -2.325", "O 3.019 0.409 -1.393", "N -2.381 2.672 1.079", "O 2.307 2.819 -0.279", "O 0.976 2.271 2.093", "O -1.858 0.076 1.403", "H -2.972 -2.593 1.858", "H -3.852 -1.534 -0.146", "H -3.034 -3.800 -0.225", "H 0.953 -3.932 -0.971", "H -0.170 -2.854 -2.822", "H 2.235 -2.727 -2.626", "H 1.822 -2.788 1.748", "H 3.199 -0.838 1.336", "H 2.005 -1.050 3.431", "H 0.595 1.661 -2.762", "H -1.218 0.134 -3.241", "H -1.690 2.337 -2.347", "H 2.285 -0.235 -1.270", "H 3.749 0.049 -0.867", "H -1.496 3.185 1.109", "H -2.997 3.100 1.774", "H -2.796 2.852 0.162", "H 1.756 3.271 -0.935", "H 2.548 1.956 -0.701", "H 0.685 1.352 1.961", "H 1.434 2.490 1.249", "H -2.060 1.078 1.288", "H -1.627 -0.044 2.336"], "intermediate 1": ["Si 0.866 -2.135 -0.835", "O 0.015 -0.745 -0.548", "Si -0.273 0.014 0.935", "O -1.764 -0.233 1.659", "Si -2.345 -1.448 2.602", "O 0.425 -1.368 1.777", "Si 1.543 -1.598 2.937", "O -0.920 1.423 0.069", "Si -2.387 2.141 0.143", "O 3.185 0.969 -0.054", "N 1.103 2.030 -1.777", "O 0.364 0.657 -4.155", "O -1.666 -0.468 -2.705", "O 0.930 0.998 1.616", "H 0.931 -2.250 -2.315", "H 2.255 -2.065 -0.322", "H 0.188 -3.343 -0.311", "H -1.645 -1.537 3.907", "H -3.772 -1.131 2.861", "H -2.274 -2.763 1.917", "H 2.914 -1.246 2.482", "H 1.540 -3.040 3.299", "H 1.256 -0.817 4.171", "H -2.729 2.618 1.509", "H -3.483 1.260 -0.339", "H -2.336 3.327 -0.753", "H 2.500 0.884 0.646", "H 3.484 0.062 -0.220", "H 1.944 1.640 -1.307", "H 0.284 1.897 -1.140", "H 0.925 1.531 -2.677", "H 0.950 -0.072 -4.409", "H -0.414 0.222 -3.726", "H -2.453 0.078 -2.560", "H -1.171 -0.458 -1.853", "H 1.246 3.027 -1.960", "H 0.783 1.939 1.437"], "saddle 2": ["Si -1.070 -2.313 -0.372", "O -0.153 -1.074 0.183", "Si -0.124 0.388 0.915", "O 0.421 -0.068 2.435", "Si 0.865 -1.470 3.156", "O -1.575 1.035 1.312", "Si -2.557 1.012 2.635", "O -0.891 1.065 -1.237", "Si -2.489 1.170 -1.466", "O 2.725 -1.641 -1.418", "N 0.743 -0.241 -2.885", "O 0.770 3.011 -1.670", "O 3.557 0.141 0.493", "O 1.110 1.399 0.538", "H -2.328 -2.414 0.405", "H -1.392 -2.117 -1.806", "H -0.288 -3.562 -0.219", "H 1.025 -1.208 4.606", "H -0.166 -2.524 2.967", "H 2.153 -1.968 2.609", "H -3.867 1.559 2.215", "H -1.994 1.852 3.720", "H -2.733 -0.375 3.129", "H -3.091 2.418 -0.911", "H -3.246 0.023 -0.883", "H -2.809 1.171 -2.929", "H 3.497 -1.875 -1.954", "H 3.074 -1.040 -0.713", "H 1.483 -0.746 -2.345", "H 0.231 -0.915 -3.462", "H 1.188 0.443 -3.504", "H -0.005 2.371 -1.627", "H 0.416 3.867 -1.388", "H 2.715 0.647 0.586", "H 3.696 -0.277 1.357", "H 0.059 0.262 -2.224", "H 1.049 1.993 -0.246"], "the products' complex": ["Si -3.597 -1.427 1.613", "O -1.991 -1.161 1.382", "Si -0.855 0.005 1.197", "O -0.238 0.312 2.687", "Si 1.159 0.764 3.430", "O -1.656 1.362 0.736", "Si -1.961 2.436 -0.467", "O -0.439 -1.333 -2.116", "Si -2.061 -1.531 -2.340", "O 0.268 -0.425 0.161", "N 2.013 1.264 -1.068", "O 2.439 -1.820 0.785", "O 4.312 0.082 0.208", "O 1.285 0.180 -3.636", "H -4.394 -0.694 0.599", "H -3.842 -2.882 1.482", "H -4.002 -0.976 2.968", "H 1.903 -0.438 3.879", "H 2.012 1.545 2.499", "H 0.813 1.596 4.606", "H -1.102 2.155 -1.643", "H -3.386 2.344 -0.862", "H -1.680 3.805 0.031", "H -2.287 -1.739 -3.790", "H -2.812 -0.331 -1.887", "H -2.578 -2.704 -1.589", "H -0.141 -0.994 -1.194", "H 1.586 -1.333 0.596", "H 1.922 1.002 -2.070", "H 2.950 1.001 -0.703", "H 1.291 0.707 -0.532", "H 1.857 2.268 -0.951", "H 2.365 -2.127 1.700", "H 3.695 -0.632 0.513", "H 4.578 0.547 1.016", "H 1.923 -0.410 -4.065", "H 0.649 -0.420 -3.176"]}, "run_times": ["search by a learned potential (OrbMol-v2) plus a model of solvation (37 atoms): 914 s on 32 vCPUs (AMD EPYC).", "convergence of saddles, with the descents to their ends, by B3LYP-D4 in C-PCM water, in PySCF, 6 runs (37 atoms): 1,267 to 2,909 s each on 16 vCPUs (AMD EPYC, Intel Xeon).", "relaxation of the lowest candidates by B3LYP-D4 in C-PCM water, in PySCF, 3 runs (37 atoms): 874 to 1,079 s each on 16 vCPUs (AMD EPYC).", "vibrations by B3LYP-D4 in C-PCM water, in PySCF, 10 runs (37 atoms): 664 to 1,399 s each on 32 vCPUs (AMD EPYC, Intel Xeon).", "def2-TZVPD single points in PySCF, in four functionals in SMD water, and in ωB97M-V also in C-PCM and a vacuum, 7 runs (37 atoms): 1,064 to 1,542 s each on 8 vCPUs (AMD EPYC, Intel Xeon).", "search by a learned potential (OrbMol-v2) plus a model of solvation, 3 runs (16 to 21 atoms): 213 to 433 s each on 16 vCPUs (AMD EPYC).", "relaxation of the lowest candidates by B3LYP-D4 in C-PCM water, in PySCF, 2 runs (18 to 21 atoms): 395 to 409 s each on 8 vCPUs (AMD EPYC).", "vibrations by B3LYP-D4 in C-PCM water, in PySCF, 2 runs (18 to 21 atoms): 315 to 614 s each on 16 vCPUs (AMD EPYC).", "relaxation of the lowest candidates by B3LYP-D4 in C-PCM water, in PySCF, 3 runs (3 to 16 atoms): 17 to 155 s each on 4 vCPUs (AMD EPYC).", "vibrations by B3LYP-D4 in C-PCM water, in PySCF, 3 runs (3 to 16 atoms): 7 to 267 s each on 4 vCPUs (AMD EPYC).", "search by a learned potential (OrbMol-v2) plus a model of solvation, 2 runs (3 to 6 atoms): 10 to 18 s each on 4 vCPUs (AMD EPYC).", "def2-TZVPD single points in PySCF, in four functionals in SMD water, and in ωB97M-V also in C-PCM and a vacuum, 5 runs (3 to 21 atoms): 18 to 406 s each on 4 vCPUs (AMD EPYC)."]}